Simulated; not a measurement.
{"formula": "BaMg3In9", "space_group": "C2/m", "property": "optical response and colour of a metal", "method": {"name": "r²SCAN", "program": "dft", "known_error": "In our tests on 21 metals, its reflectance near 633 nm missed the measured one by 4 percentage points in the median, but by 19 to 28 in copper, TiN and AuAl₂, and in an earlier test by 38 in VN."}, "notes": ["The spectrum is that of independent particles, without local fields or spin–orbit coupling. The free electrons' damping isn't calculated, but taken as 0.1 eV. The transitions between bands are smeared by 0.1 eV, and their lifetimes, which would smooth peaks and dips, are left out.", "A reflectance is a flat surface's at normal incidence, and the colour is that of its mirror reflection in daylight. They and ε are means over polarisations. The film is free-standing and has that mean ε, and the sunlight is AM1.5G. The sphere is far smaller than the wavelength, and a value for a range is a mean over photon energy. The dip is the lowest clear local minimum from 390 to 750 nm, and its place is only rough.", "The lowest plasmon is taken as the first energy at which ε₁ rises through zero with an ε₂ under 2, or under 5 if that zero is sharp. The strongest peak of energy loss can lie far higher. Over 8 eV ε₁ often grazes zero, so the plasmon can be many eV wide, and another zero could have counted. Its energy hasn't been tested against measurement."], "values": {"unscreened_plasma_energy_of_free_electrons_eV": 5.68, "least_unscreened_plasma_energy_over_polarisations_eV": 5.25, "polarisation_of_plasmon_and_onset": "in the direction in which the crystal conducts best", "lowest_plasmon_eV": 10.85, "interband_onset_eV": null, "reflectance_percent": {"450 nm": 81, "550 nm": 79, "633 nm": 77, "650 nm": 77}, "permittivity_at_633_nm": {"ε1": -24, "ε2": 26}, "dip_in_reflectance": {"wavelength_nm": 660, "reflectance_percent": 77}, "interband_ε2": {"0.5 eV": 151, "0.75 eV": 94, "1 eV": 59, "1.25 eV": 43, "1.5 eV": 34, "2 eV": 25, "3 eV": 8.2, "5 eV": 1.8}, "plasmonic_quality_−ε1/ε2_at_633_nm": 0.94, "colour_CIELAB": {"L*": 91, "a*": 0, "b*": -1, "C*": 2}, "sunlight_absorbed_by_an_opaque_piece_percent": 20, "daylight_through_a_10_nm_film_percent": 14, "width_of_hyperbolic_range_eV": 0.0, "absorption_of_a_small_sphere_in_water_um2_per_um3": {"400 to 700 nm": 7.6, "700 to 1350 nm": 2.3}, "mean_interband_ε2_from_800_to_2500_nm": 69}, "structure": {"cell": {"a": 6.233, "b": 15.09, "c": 7.825, "beta": 112.13}, "sites": [["Ba", "2a", 0, 0, 0], ["Mg", "2d", 0, 0.5, 0.5], ["Mg", "4e", 0.25, 0.25, 0], ["In", "2c", 0, 0, 0.5], ["In", "8j", 0.1021, 0.3888, 0.2198], ["In", "8j", 0.1775, 0.1773, 0.3487]], "relaxed_in": "r²SCAN", "starting_structure": "a calculated one from the Alexandria database"}, "ground_state": {"method": "r²SCAN", "program": "dft", "energy_above_hull_meV_per_atom": 50, "magnetic_order": "none"}, "notes_on_the_results": {"notes": ["The free electrons' plasma energy is 5.68 eV (6.1 along b, 5.6 perpendicular to the bc plane and 5.3 along c). The plasmon is given for light polarised in the direction in which the crystal conducts best. With the transitions between bands, the lowest plasmon lies at 10.85 eV, where that polarisation's ε₁ rises through zero and ε₂, with the free electrons' part, is 0.13.", "For light polarised in the direction in which the crystal conducts best, the ε₂ of the transitions between bands is already over 1 at 0.3 eV, the lowest energy that is looked at, so no onset is given. A clear window, in which it stays under 1 just above the plasmon, is looked for only where the plasmon lies under 5 eV.", "At 633 nm, depending on the polarisation, the reflectance runs from 73 to 81%, a contrast of 7 points by the unrounded values.", "The absorption of a small sphere of it in water has no strong, clear peak between 0.5 and 5 eV, but rises to 148 μm² per μm³ by 5 eV. The sphere's plasmon needs ε₁ near −3.5 and a small ε₂."]}, "run_times": {"this_property": ["r²SCAN single point with independent-particle optics (13 atoms, 240 k-points, 181 bands, k·p interpolation between the k-points): 77 s on 16 vCPUs (AMD EPYC)."]}}